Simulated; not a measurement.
{"series": "Core levels of the products of the adsorption of ClF3 on Si(100)", "what_changes": "how the surface is ended", "about": "These values are gathered from the members' own records, and the series may have further members that aren't given here. A pair of members is compared in the methods that have both. The methods disagree on it if two put it in opposite orders, each by more than any stated margin, and it's otherwise too close to tell if one is within that margin. Signs are counted likewise. A percentage is null where the mean size is within the margin. Agreement between methods doesn't show that they're right.", "quantities": [{"quantity": "Cl 2p3/2 binding energy from the clean face's vacuum level, in eV", "methods_and_checks": ["Plane-wave PAW DFT in VASP 6.6.1, as the difference of total energies with and without a core hole, corrected on a surface for the hole's periodic images. Each functional takes the same structure, which r²SCAN+rVV10 in our DFT code relaxed, mostly from a learned potential's proposal. Each element's binding energies are tied to one measured line, so the functionals' agreement on their size shows little, and it's their changes between members that test them. The runs have a frozen core, and on our test molecules r²SCAN's 2p shifts of Al, Si, P and S were on average 6 to 7% larger than all-electron PySCF's, by up to 0.6 eV, and some metals' were off by as large a share or more. A small shift whose initial- and final-state parts nearly cancel can be off by a larger one. A member with unlike atoms of an element gives the sort that its note names. Unless the quantity names an element, that atom can be of another element from one member to the next, as the one that binds comes first. Outside metals each face has its own zero, its vacuum level, so a change of binding energy between faces includes that of their potentials, and spectra wouldn't show it as it stands. Members can differ in their site and coverage, and their own records have the known errors."], "members": [{"member": "bare Si(100), with buckled dimers (p(2×2))", "note": "2p3/2 of Cl, bonded to Si of the surface", "r²SCAN": 203.96, "HSE06": 203.89, "PBEsol": 203.9}, {"member": "Si(100)-(2×1), with one Cl on each dimer atom", "note": "2p3/2 of Cl, bonded to Si of the surface", "r²SCAN": 204.23, "HSE06": 204.23, "PBEsol": 204.17}, {"member": "Si(100)-(2×1), with one F on each dimer atom", "note": "2p3/2 of Cl, bonded to Si of the surface", "r²SCAN": 205.74, "HSE06": 205.76, "PBEsol": 205.67}, {"member": "Si(100)-(2×1), with one H on each dimer atom", "note": "2p3/2 of Cl, bonded to Si of the surface", "r²SCAN": 203.82, "HSE06": 203.76, "PBEsol": 203.79}, {"member": "Si(100)-(2×1), with one NH₂ and one H on each dimer, and every NH₂ on the same side of the row", "note": "2p3/2 of Cl, bonded to Si of the surface", "r²SCAN": 204.13, "HSE06": 204.11, "PBEsol": 204.07}, {"member": "Si(100)-(2×1), with one OH and one H on each dimer, and every OH on the same side of the row", "note": "2p3/2 of Cl, bonded to Si of the surface", "r²SCAN": 204.22, "HSE06": 204.19, "PBEsol": 204.17}], "agreement": {"margin": 0.1, "all methods": {"on_each_member's_sign": {"agree": 6, "disagree": 0}, "on_each_pair's_order": {"agree": 12, "disagree": 0, "too_close_to_tell": 3}}, "HSE06 against r²SCAN": {"on_each_member's_sign": {"agree": 6, "disagree": 0}, "on_each_pair's_order": {"agree": 12, "disagree": 0, "too_close_to_tell": 3}, "mean_difference": -0.0267, "mean_absolute_difference_as_percent_of_the_mean_size": 0.0, "mean_absolute_difference_in_changes_between_members_as_percent_of_their_mean_size": 6.1}, "PBEsol against r²SCAN": {"on_each_member's_sign": {"agree": 6, "disagree": 0}, "on_each_pair's_order": {"agree": 12, "disagree": 0, "too_close_to_tell": 3}, "mean_difference": -0.055, "mean_absolute_difference_as_percent_of_the_mean_size": 0.0, "mean_absolute_difference_in_changes_between_members_as_percent_of_their_mean_size": 2.2}}}, {"quantity": "shift from free ClF3's Cl bonded to 3 F, in eV", "methods_and_checks": ["Plane-wave PAW DFT in VASP 6.6.1, as the difference of total energies with and without a core hole, corrected on a surface for the hole's periodic images. Each functional takes the same structure, which r²SCAN+rVV10 in our DFT code relaxed, mostly from a learned potential's proposal. Each element's binding energies are tied to one measured line, so the functionals' agreement on their size shows little, and it's their changes between members that test them. The runs have a frozen core, and on our test molecules r²SCAN's 2p shifts of Al, Si, P and S were on average 6 to 7% larger than all-electron PySCF's, by up to 0.6 eV, and some metals' were off by as large a share or more. A small shift whose initial- and final-state parts nearly cancel can be off by a larger one. A member with unlike atoms of an element gives the sort that its note names. Unless the quantity names an element, that atom can be of another element from one member to the next, as the one that binds comes first. Outside metals each face has its own zero, its vacuum level, so a change of binding energy between faces includes that of their potentials, and spectra wouldn't show it as it stands. Members can differ in their site and coverage, and their own records have the known errors."], "members": [{"member": "bare Si(100), with buckled dimers (p(2×2))", "note": "2p3/2 of Cl, bonded to Si of the surface; counted from free ClF3's Cl bonded to 3 F", "r²SCAN": -8.82, "HSE06": -9.23, "PBEsol": -8.68}, {"member": "Si(100)-(2×1), with one Cl on each dimer atom", "note": "2p3/2 of Cl, bonded to Si of the surface; counted from free ClF3's Cl bonded to 3 F", "r²SCAN": -8.56, "HSE06": -8.88, "PBEsol": -8.41}, {"member": "Si(100)-(2×1), with one F on each dimer atom", "note": "2p3/2 of Cl, bonded to Si of the surface; counted from free ClF3's Cl bonded to 3 F", "r²SCAN": -7.05, "HSE06": -7.36, "PBEsol": -6.91}, {"member": "Si(100)-(2×1), with one H on each dimer atom", "note": "2p3/2 of Cl, bonded to Si of the surface; counted from free ClF3's Cl bonded to 3 F", "r²SCAN": -8.96, "HSE06": -9.36, "PBEsol": -8.79}, {"member": "Si(100)-(2×1), with one NH₂ and one H on each dimer, and every NH₂ on the same side of the row", "note": "2p3/2 of Cl, bonded to Si of the surface; counted from free ClF3's Cl bonded to 3 F", "r²SCAN": -8.66, "HSE06": -9.01, "PBEsol": -8.5}, {"member": "Si(100)-(2×1), with one OH and one H on each dimer, and every OH on the same side of the row", "note": "2p3/2 of Cl, bonded to Si of the surface; counted from free ClF3's Cl bonded to 3 F", "r²SCAN": -8.57, "HSE06": -8.93, "PBEsol": -8.41}], "agreement": {"margin": 0.1, "all methods": {"on_each_member's_sign": {"agree": 6, "disagree": 0}, "on_each_pair's_order": {"agree": 12, "disagree": 0, "too_close_to_tell": 3}}, "HSE06 against r²SCAN": {"on_each_member's_sign": {"agree": 6, "disagree": 0}, "on_each_pair's_order": {"agree": 12, "disagree": 0, "too_close_to_tell": 3}, "mean_difference": -0.358, "mean_absolute_difference_as_percent_of_the_mean_size": 4.2, "mean_absolute_difference_in_changes_between_members_as_percent_of_their_mean_size": 7.2}, "PBEsol against r²SCAN": {"on_each_member's_sign": {"agree": 6, "disagree": 0}, "on_each_pair's_order": {"agree": 12, "disagree": 0, "too_close_to_tell": 3}, "mean_difference": 0.153, "mean_absolute_difference_as_percent_of_the_mean_size": 1.8, "mean_absolute_difference_in_changes_between_members_as_percent_of_their_mean_size": 2.1}}}, {"quantity": "F 1s binding energy from the clean face's vacuum level, in eV", "methods_and_checks": ["Plane-wave PAW DFT in VASP 6.6.1, as the difference of total energies with and without a core hole, corrected on a surface for the hole's periodic images. Each functional takes the same structure, which r²SCAN+rVV10 in our DFT code relaxed, mostly from a learned potential's proposal. Each element's binding energies are tied to one measured line, so the functionals' agreement on their size shows little, and it's their changes between members that test them. The runs have a frozen core, and on our test molecules r²SCAN's 2p shifts of Al, Si, P and S were on average 6 to 7% larger than all-electron PySCF's, by up to 0.6 eV, and some metals' were off by as large a share or more. A small shift whose initial- and final-state parts nearly cancel can be off by a larger one. A member with unlike atoms of an element gives the sort that its note names. Unless the quantity names an element, that atom can be of another element from one member to the next, as the one that binds comes first. Outside metals each face has its own zero, its vacuum level, so a change of binding energy between faces includes that of their potentials, and spectra wouldn't show it as it stands. Members can differ in their site and coverage, and their own records have the known errors."], "members": [{"member": "bare Si(100), with buckled dimers (p(2×2))", "note": "1s of F, bonded to Si of the surface", "r²SCAN": 690.52, "HSE06": 690.4, "PBEsol": 690.43}, {"member": "Si(100)-(2×1), with one Cl on each dimer atom", "note": "1s of F, bonded to Si of the surface", "r²SCAN": 691.78, "HSE06": 691.72, "PBEsol": 691.65}, {"member": "Si(100)-(2×1), with one F on each dimer atom", "note": "1s of F, bonded to Si of the surface", "r²SCAN": 692.34, "HSE06": 692.29, "PBEsol": 692.18}, {"member": "Si(100)-(2×1), with one H on each dimer atom", "note": "1s of F, bonded to Si of the surface", "r²SCAN": 690.72, "HSE06": 690.59, "PBEsol": 690.61}, {"member": "Si(100)-(2×1), with one NH₂ and one H on each dimer, and every NH₂ on the same side of the row", "note": "1s of F, bonded to Si of the surface", "r²SCAN": 689.35, "HSE06": 689.25, "PBEsol": 689.26}, {"member": "Si(100)-(2×1), with one OH and one H on each dimer, and every OH on the same side of the row", "note": "1s of F, bonded to Si of the surface", "r²SCAN": 689.65, "HSE06": 689.55, "PBEsol": 689.57}], "agreement": {"margin": 0.1, "all methods": {"on_each_member's_sign": {"agree": 6, "disagree": 0}, "on_each_pair's_order": {"agree": 15, "disagree": 0}}, "HSE06 against r²SCAN": {"on_each_member's_sign": {"agree": 6, "disagree": 0}, "on_each_pair's_order": {"agree": 15, "disagree": 0}, "mean_difference": -0.0933, "mean_absolute_difference_as_percent_of_the_mean_size": 0.0, "mean_absolute_difference_in_changes_between_members_as_percent_of_their_mean_size": 2.7}, "PBEsol against r²SCAN": {"on_each_member's_sign": {"agree": 6, "disagree": 0}, "on_each_pair's_order": {"agree": 15, "disagree": 0}, "mean_difference": -0.11, "mean_absolute_difference_as_percent_of_the_mean_size": 0.0, "mean_absolute_difference_in_changes_between_members_as_percent_of_their_mean_size": 2.5}}}, {"quantity": "shift from free ClF3's F bonded to Cl, in eV", "methods_and_checks": ["Plane-wave PAW DFT in VASP 6.6.1, as the difference of total energies with and without a core hole, corrected on a surface for the hole's periodic images. Each functional takes the same structure, which r²SCAN+rVV10 in our DFT code relaxed, mostly from a learned potential's proposal. Each element's binding energies are tied to one measured line, so the functionals' agreement on their size shows little, and it's their changes between members that test them. The runs have a frozen core, and on our test molecules r²SCAN's 2p shifts of Al, Si, P and S were on average 6 to 7% larger than all-electron PySCF's, by up to 0.6 eV, and some metals' were off by as large a share or more. A small shift whose initial- and final-state parts nearly cancel can be off by a larger one. A member with unlike atoms of an element gives the sort that its note names. Unless the quantity names an element, that atom can be of another element from one member to the next, as the one that binds comes first. Outside metals each face has its own zero, its vacuum level, so a change of binding energy between faces includes that of their potentials, and spectra wouldn't show it as it stands. Members can differ in their site and coverage, and their own records have the known errors."], "members": [{"member": "bare Si(100), with buckled dimers (p(2×2))", "note": "1s of F, bonded to Si of the surface; counted from free ClF3's F bonded to Cl (the mean of 3 such atoms, at 693.16 eV in r²SCAN, which lie from 692.35 to 694.77)", "r²SCAN": -2.64, "HSE06": -2.71, "PBEsol": -2.74}, {"member": "Si(100)-(2×1), with one Cl on each dimer atom", "note": "1s of F, bonded to Si of the surface; counted from free ClF3's F bonded to Cl (the mean of 3 such atoms, at 693.16 eV in r²SCAN, which lie from 692.35 to 694.77)", "r²SCAN": -1.38, "HSE06": -1.4, "PBEsol": -1.53}, {"member": "Si(100)-(2×1), with one F on each dimer atom", "note": "1s of F, bonded to Si of the surface; counted from free ClF3's F bonded to Cl (the mean of 3 such atoms, at 693.16 eV in r²SCAN, which lie from 692.35 to 694.77)", "r²SCAN": -0.82, "HSE06": -0.82, "PBEsol": -1.0}, {"member": "Si(100)-(2×1), with one H on each dimer atom", "note": "1s of F, bonded to Si of the surface; counted from free ClF3's F bonded to Cl (the mean of 3 such atoms, at 693.16 eV in r²SCAN, which lie from 692.35 to 694.77)", "r²SCAN": -2.44, "HSE06": -2.52, "PBEsol": -2.56}, {"member": "Si(100)-(2×1), with one NH₂ and one H on each dimer, and every NH₂ on the same side of the row", "note": "1s of F, bonded to Si of the surface; counted from free ClF3's F bonded to Cl (the mean of 3 such atoms, at 693.16 eV in r²SCAN, which lie from 692.35 to 694.77)", "r²SCAN": -3.81, "HSE06": -3.86, "PBEsol": -3.91}, {"member": "Si(100)-(2×1), with one OH and one H on each dimer, and every OH on the same side of the row", "note": "1s of F, bonded to Si of the surface; counted from free ClF3's F bonded to Cl (the mean of 3 such atoms, at 693.16 eV in r²SCAN, which lie from 692.35 to 694.77)", "r²SCAN": -3.51, "HSE06": -3.56, "PBEsol": -3.6}], "agreement": {"margin": 0.1, "all methods": {"on_each_member's_sign": {"agree": 6, "disagree": 0}, "on_each_pair's_order": {"agree": 15, "disagree": 0}}, "HSE06 against r²SCAN": {"on_each_member's_sign": {"agree": 6, "disagree": 0}, "on_each_pair's_order": {"agree": 15, "disagree": 0}, "mean_difference": -0.045, "mean_absolute_difference_as_percent_of_the_mean_size": 1.8, "mean_absolute_difference_in_changes_between_members_as_percent_of_their_mean_size": 2.6}, "PBEsol against r²SCAN": {"on_each_member's_sign": {"agree": 6, "disagree": 0}, "on_each_pair's_order": {"agree": 15, "disagree": 0}, "mean_difference": -0.123, "mean_absolute_difference_as_percent_of_the_mean_size": 5.1, "mean_absolute_difference_in_changes_between_members_as_percent_of_their_mean_size": 2.9}}}, {"quantity": "shift from the substrate's own line, of a surface atom that the species has changed, in eV", "methods_and_checks": ["Plane-wave PAW DFT in VASP 6.6.1, as the difference of total energies with and without a core hole, corrected on a surface for the hole's periodic images. Each functional takes the same structure, which r²SCAN+rVV10 in our DFT code relaxed, mostly from a learned potential's proposal. Each element's binding energies are tied to one measured line, so the functionals' agreement on their size shows little, and it's their changes between members that test them. The runs have a frozen core, and on our test molecules r²SCAN's 2p shifts of Al, Si, P and S were on average 6 to 7% larger than all-electron PySCF's, by up to 0.6 eV, and some metals' were off by as large a share or more. A small shift whose initial- and final-state parts nearly cancel can be off by a larger one. A member with unlike atoms of an element gives the sort that its note names. Unless the quantity names an element, that atom can be of another element from one member to the next, as the one that binds comes first. Outside metals each face has its own zero, its vacuum level, so a change of binding energy between faces includes that of their potentials, and spectra wouldn't show it as it stands. Members can differ in their site and coverage, and their own records have the known errors."], "members": [{"member": "bare Si(100), with buckled dimers (p(2×2))", "note": "2p3/2 of surface Si bonded to 3 Si, and to F of the species", "r²SCAN": 1.2, "HSE06": 1.21, "PBEsol": 1.07}, {"member": "Si(100)-(2×1), with one Cl on each dimer atom", "note": "2p3/2 of surface Si bonded to Cl and Si, and to 2 F of the species", "r²SCAN": 3.26, "HSE06": 3.23, "PBEsol": 2.94}, {"member": "Si(100)-(2×1), with one F on each dimer atom", "note": "2p3/2 of surface Si bonded to F and 2 Si, and to F of the species", "r²SCAN": 2.17, "HSE06": 2.14, "PBEsol": 1.94}, {"member": "Si(100)-(2×1), with one H on each dimer atom", "note": "2p3/2 of surface Si bonded to H and Si, and to 2 F of the species", "r²SCAN": 2.55, "HSE06": 2.53, "PBEsol": 2.27}, {"member": "Si(100)-(2×1), with one NH₂ and one H on each dimer, and every NH₂ on the same side of the row", "note": "2p3/2 of surface Si bonded to N and Si, and to F and Cl of the species", "r²SCAN": 3.11, "HSE06": 3.08, "PBEsol": 2.82}, {"member": "Si(100)-(2×1), with one OH and one H on each dimer, and every OH on the same side of the row", "note": "2p3/2 of surface Si bonded to O and Si, and to F and Cl of the species", "r²SCAN": 3.28, "HSE06": 3.23, "PBEsol": 2.97}], "agreement": {"margin": 0.1, "all methods": {"on_each_member's_sign": {"agree": 6, "disagree": 0}, "on_each_pair's_order": {"agree": 14, "disagree": 0, "too_close_to_tell": 1}}, "HSE06 against r²SCAN": {"on_each_member's_sign": {"agree": 6, "disagree": 0}, "on_each_pair's_order": {"agree": 14, "disagree": 0, "too_close_to_tell": 1}, "mean_difference": -0.025, "mean_absolute_difference_as_percent_of_the_mean_size": 1.1, "mean_absolute_difference_in_changes_between_members_as_percent_of_their_mean_size": 2.3}, "PBEsol against r²SCAN": {"on_each_member's_sign": {"agree": 6, "disagree": 0}, "on_each_pair's_order": {"agree": 14, "disagree": 0, "too_close_to_tell": 1}, "mean_difference": -0.26, "mean_absolute_difference_as_percent_of_the_mean_size": 10.0, "mean_absolute_difference_in_changes_between_members_as_percent_of_their_mean_size": 8.4}}}]}